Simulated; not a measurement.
{"formula": "Cs2Sn2Se3", "space_group": "P-1", "property": "relaxed structure and formation energy", "method": {"name": "r²SCAN+rVV10", "program": "dft"}, "notes": ["The values with spin–orbit coupling rest on a further run, with no atom moved. All the others leave it out.", "The hull is built from a list of measured and predicted phases of these elements, in the same method. Most of those were relaxed by a learned potential and then loosely by DFT, which in a few left the potential's cell as it was.", "A label such as Se1 counts that element's sites, in the structure's order.", "The formation energy is relative to bcc Cs, grey Sn and trigonal Se.", "Our list of phases has no other structure of this formula, so none was compared.", "The gap in r²SCAN+rVV10 is typically 20 to 30% too narrow, by our tests."], "structure": {"cell": {"a": 6.116, "b": 6.819, "c": 7.186, "alpha": 111.18, "beta": 106.83, "gamma": 87.38}, "sites": [["Cs", "2i", 0.4468, 0.7058, 0.792], ["Sn", "2i", 0.1155, 0.817, 0.2845], ["Se", "1a", 0, 0, 0], ["Se", "2i", 0.2892, 0.1598, 0.6257]], "relaxed_in": "r²SCAN+rVV10", "before_relaxation": {"source": "a calculated one from the Alexandria database", "space_group": "P-1", "cell": {"a": 6.041, "b": 7.342, "c": 7.576, "alpha": 108.85, "beta": 110.41, "gamma": 92.66}, "sites": [["Cs", "2i", 0.395, 0.7129, 0.7888], ["Sn", "2i", 0.1323, 0.8556, 0.3047], ["Se", "1a", 0, 0, 0], ["Se", "2i", 0.3197, 0.1798, 0.6397]]}}, "values": {"formation_energy_eV_per_atom": -0.902, "energy_above_hull_meV_per_atom": 66, "cohesive_energy_eV_per_atom": 3.27, "band_gap_eV": 1.48, "gap_is_direct": false, "least_direct_gap_eV": 1.56, "density_g_per_cm3": 4.61, "volume_Å3_per_atom": 38.12, "magnetic_order": "none", "formation_energy_with_spin_orbit_eV_per_atom": -0.898, "band_gap_with_spin_orbit_eV": 1.46, "least_direct_gap_with_spin_orbit_eV": 1.54, "dimensions_of_bonding": 3, "is_polar": false, "nearest_neighbours_Å": {"Sn–Se": 2.68, "Cs–Se": 3.56}, "neighbours": {"Cs": "6 Se at 3.56 to 4.17 Å, 1 Sn at 3.94 Å and 1 Cs at 3.99 Å [1 more Se at 4.89 Å]", "Sn": "3 Se (2 at 2.68 and 1 at 2.72 Å) [SnSe₃ trigonal pyramid]", "Se1": "2 Sn at 2.68 Å (180° apart) and 4 Cs (2 at 3.64 and 2 at 3.66 Å)", "Se2": "2 Sn at 2.68 and 2.72 Å (90° apart) and 4 Cs at 3.56 to 4.17 Å"}, "shortest_distances_of_other_pairs_Å": {"Sn–Sn": 3.8}, "lowest_mixture_of_other_formulas": [{"formula": "Cs3SnSe3", "space_group": "C2/c", "share_of_atoms": 0.667, "formation_energy_eV_per_atom": -1.247, "structure_is_by_analogy": true}, {"formula": "SnSe", "space_group": "Pnma", "share_of_atoms": 0.286, "formation_energy_eV_per_atom": -0.478, "structure_is_from": "the Materials Project"}, {"formula": "Sn", "share_of_atoms": 0.048}], "energy_above_that_mixture_meV_per_atom": 66}, "notes_on_the_results": {"notes": ["DFT reaches this structure both by itself and after a learned potential has taken the relaxation's first steps. No distortion of lower symmetry was looked for, except any that an order of spins or orbitals brings, so the crystal may be unstable against one.", "Through its 3 Se, Sn shares an edge with 1 Sn, and a corner with 1 Sn (Sn–Se–Sn 180°). That count leaves out Cs.", "No moments survive from a start with parallel spins.", "The band gap is indirect, from a point near k = (0.42, −0.01, 0.1) to the zone-boundary point k = (0, 0, 0.5). The least direct gap lies at the zone-boundary point k = (0.5, 0, 0). Here k is in the reciprocal axes of the conventional cell."], "on_the_method": {"known_error": "On compounds with a large volume per atom in our tests, it missed measured formation enthalpies by 0.06 eV per atom and volumes by 1.7% on average. Its competing phases and elements may have used any of our builds. Put on one zero, their energies agreed within 0.13 meV per atom in nine of ten, but about one magnetic run in fifty ended in another state."}}, "run_times": {"relaxation_and_ground_state": ["The learned potential PET-MAD, first guess at the structure, which DFT may not use (7 atoms): 9 s on 4 vCPUs (AMD EPYC).", "r²SCAN+rVV10 single point, 3 runs (7 atoms, 36 k-points): from 6 s to 17 s (spin-polarised) on 4 vCPUs (Intel Xeon), summing to 39 s.", "r²SCAN+rVV10 relaxation, 5 runs (7 atoms): from 5 s (36 k-points, 2 steps) to 32 s (150 k-points, 6 steps) on 16 vCPUs (Intel Xeon), summing to 90 s.", "r²SCAN+rVV10 single point with band energies, 2 runs (7 atoms, 36 k-points): 8 s (bands at 156 k-points) and 9 s (bands at 74 k-points) on 16 vCPUs (Intel Xeon).", "r²SCAN+rVV10 single point with band energies (7 atoms, 36 k-points, bands at 30 k-points): 9 s on 4 vCPUs (Intel Xeon).", "r²SCAN+rVV10+SOC single point with band energies (7 atoms, 36 k-points, bands at 11 k-points): 8 s on 16 vCPUs (Intel Xeon).", "Together these used 34 vCPU-minutes."]}}